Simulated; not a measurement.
{"formula": "SrIn3Ga2", "space_group": "Immm", "property": "electric field gradients and quadrupole couplings", "method": {"name": "r²SCAN", "program": "dft", "known_error": "In our tests on 74 crystals, 83 quadrupole couplings of various elements lay typically 10% from the measured ones, and within 25% four times in five, though small ones can be far off."}, "notes": ["The gradients are for atoms at rest. Vzz is the tensor's principal value of largest size. A coupling is the size of eQVzz/h, for the isotope's tabulated quadrupole moment Q (Stone, IAEA, INDC(NDS)-0833, 2021). A site's number counts its element's sites in the structure's order.", "Spin–orbit coupling is left out, which can move the gradients at and beside In. In our tests it moved some heavy elements' by next to nothing, and Bi's in Bi₂Se₃ by over half.", "At Sr, In1 and In2, a coarser mesh of k-points may change the gradient by up to a quarter, or by 0.04 × 10²¹ V/m² where it is small."], "caution": "Some of these results are doubtful; see the notes after them.", "values": {"sites": {"Sr": {"Vzz_1e21_V_per_m2": 1.74, "asymmetry": 0.89, "isotope": "87Sr", "quadrupole_coupling_size_MHz": 12.8, "highest_NQR_line_MHz": 1.99}, "In1": {"Vzz_1e21_V_per_m2": -11.7, "asymmetry": 0.88, "isotope": "115In", "quadrupole_coupling_size_MHz": 219, "highest_NQR_line_MHz": 34.0}, "In2": {"Vzz_1e21_V_per_m2": 9.32, "asymmetry": 0.64, "isotope": "115In", "quadrupole_coupling_size_MHz": 174, "highest_NQR_line_MHz": 28.0}, "Ga1": {"Vzz_1e21_V_per_m2": 1.74, "asymmetry": 0.54, "Vzz_axis": "along c", "isotope": "69Ga", "quadrupole_coupling_size_MHz": 7.18, "highest_NQR_line_MHz": 3.76}, "Ga2": {"Vzz_1e21_V_per_m2": -4.07, "asymmetry": 0.29, "Vzz_axis": "along a", "isotope": "69Ga", "quadrupole_coupling_size_MHz": 16.8, "highest_NQR_line_MHz": 8.53}}}, "structure": {"cell": {"a": 4.626, "b": 8.514, "c": 15.458}, "sites": [["Sr", "4i", 0, 0, 0.1372], ["In", "4g", 0, 0.3341, 0], ["In", "8l", 0, 0.207, 0.3296], ["Ga", "4h", 0, 0.3486, 0.5], ["Ga", "4j", 0.5, 0, 0.3056]], "relaxed_in": "r²SCAN", "starting_structure": "a calculated one from the Alexandria database"}, "ground_state": {"method": "r²SCAN", "program": "dft", "energy_above_hull_meV_per_atom": 90, "magnetic_order": "none"}, "notes_on_the_results": {"notes": ["By Löwdin's projections, Ga1's p orbital along the axis of Vzz holds 0.74 electrons, and the two across it 0.76 each on average; Ga2's p orbital along the axis of Vzz holds 0.73 electrons, and the two across it 0.64 each on average. These counts move charge from anions to cations, so they compare only between sites with like neighbours, and to about 0.03 electron. In our tests an imbalance of under 0.2 electron followed the gradient poorly.", "Where the asymmetry is near 1, Vzz's sign and axis say little."]}, "run_times": {"this_property": ["r²SCAN single point with electric field gradients, 2 runs (12 atoms): 9 s (288 k-points) and 25 s (648 k-points) on 16 vCPUs.", "r²SCAN single point (12 atoms, 288 k-points): 14 s on 16 vCPUs (AMD EPYC).", "Together these used 13 vCPU-minutes."]}}